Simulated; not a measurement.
{"formula": "LaAlGe2", "space_group": "Cmcm", "property": "Bader charges", "method": {"name": "r²SCAN, with Bader's analysis of the density", "program": "our DFT code", "known_error": "In our tests on over 100 crystals, our DFT code's and VASP's mean charges of an element differed by 0.01 e in the median, and by about 0.3 e at most, in perchlorates, where our DFT code's match a calculation with all the electrons."}, "notes": ["Sites are numbered by element in the order of the structure's list, and are given only where an element's atoms differ by 0.05 e or more.", "A Bader charge is not an oxidation state: in a salt it's usually smaller, and in an alloy it also counts how the atoms share the space.", "Our own script averages the atoms' charges, and gives any maximum of the density on a bond between two like atoms of a non-metal or metalloid to those atoms.", "Electrons between the atoms, as in an electride, count as an atom's unless the density has a maximum there."], "caution": "The crystal's structure or ground state is in some doubt; see the notes after the results.", "values": {"mean_charges_e": {"La": 1.52, "Al": 1.5, "Ge": -1.51}, "charges_of_unlike_sites_e": {"Ge1": -1.29, "Ge2": -1.73}, "mean_basin_volumes_Å3": {"La": 23.8, "Al": 9.6, "Ge": 28.3}}, "structure": {"cell": {"a": 4.579, "b": 16.392, "c": 4.799}, "sites": [["La", "4c", 0, 0.1042, 0.25], ["Al", "4c", 0, 0.3172, 0.25], ["Ge", "4c", 0, 0.4691, 0.25], ["Ge", "4c", 0, 0.7461, 0.25]], "relaxed_in": "r²SCAN", "starting_structure": "a calculated one from the Alexandria database"}, "ground_state": {"method": "r²SCAN", "program": "our DFT code", "energy_above_hull_meV_per_atom": 71, "magnetic_order": "none"}, "notes_on_the_results": {"notes": ["The remaining notes are on the crystal's structure and ground state.", "Another structure of this formula, one built by analogy with a form of LaAlSi₂, in space group P-3m1, lies 66 meV per atom below the crystal."]}, "run_times": {"this_property": ["Our DFT code, r²SCAN single point with Bader charges (8 atoms, 450 k-points): 24 s on 4 vCPUs (Intel Xeon)."]}}